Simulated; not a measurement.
{"material": "amorphous SiO₂/largely crystalline HfO₂ with an oxide layer of 50% Na and 50% Ti", "family": "dipole layers between amorphous silica and largely crystalline hafnia", "design": {"dopant": "Ti", "codopant": "Na", "share": 50}, "added_cations_1e14_per_cm2": {"Na": 3.63, "Ti": 3.63}, "method": "Learned potentials made this structure. NEP89 quenched the two films, and PET-MAD relaxed them, and then, with every mass set to 25 u, melted the middle of the stack at 5000 K, held it at 3200 K for 4.5 ps, cooled it to 1400 K in 9 ps and then to 100 K, and relaxed it. r²SCAN at 500 eV (PAW, Γ point, dipole correction) then relaxed it for up to 12 steps, towards 0.12 eV/Å. Atoms tagged 0 stayed where the potentials put them, and those tagged 2 moved as one body. The undoped stacks' and crystalline oxides' values were calculated beforehand in the DFT code, with the same PAW files. A threshold shift is the vacuum step of a blank, which is the same stack with a layer of HfO₂, less this stack's.", "check_against_measurements": "This method missed its check: for six elements, differences between mean shifts were 0.32 V off, where 0.25 was allowed and predicting no change gives 0.44. That supports a large change's direction, and not its size. The other quantities are unchecked. No measured shift was compared for Na. Measured with Ti alone, in other stacks: about +0.25 V for 1 nm of its oxide (Maeng et al., Applied Physics Letters 96, 082905, 2010).", "limits": "There is no silicon channel, gate metal or fixed charge, and the layer was put at the interface by hand. The potentials have no explicit long-range electrostatics. PET-MAD's energies favour large dipoles more than r²SCAN's do, so it probably exaggerates differences between layers. The slab's free faces can set its gap. The melt's height is fixed by an assumed volume for each oxide, which the added thickness mostly repeats.", "note": "This is one small glass. Its step scatters from glass to glass by 0.6 to 1.2 V, depending on the layer, so only the mean of many is a prediction. A state's shares are as the DFT code divides it among the atoms, and another division would give other shares.", "zero_of_the_shifts": "The blank only adds HfO₂ to HfO₂, which should shift nothing, yet its vacuum step lies 0.26 ± 0.05 V from that of the stack with no layer, for an unknown cause. So the zero of these shifts is unsure by about that much, and those from the blank were mostly more negative than the measured ones.", "threshold_shift_of_all_cells_V": {"mean": -0.97, "standard_error": 0.075, "cells": 127, "mean_from_the_stack_with_no_layer": -0.704}, "r2SCAN": {"vacuum_step_hafnia_less_silica_eV": -0.951, "slab_gap_eV": 2.992, "highest_filled_state_shares": {"O": 0.93, "Si": 0.04, "Hf": 0.0, "Na": 0.02, "Ti": 0.01}, "lowest_empty_state_shares": {"O": 0.21, "Si": 0.01, "Hf": 0.04, "Na": 0.0, "Ti": 0.75}, "threshold_shift_V": -0.945, "largest_force_left_eV_per_angstrom": 0.15, "dopants": {"Na": {"effective_coordination_number": 4.26, "oxygen_bond_angstrom": 2.329, "share_of_its_oxygens_on_Si": 0.68, "share_of_its_oxygens_on_Hf": 0.42}, "Ti": {"effective_coordination_number": 4.26, "oxygen_bond_angstrom": 1.868, "share_of_its_oxygens_on_Si": 0.59, "share_of_its_oxygens_on_Hf": 0.41}}, "Si_O_Si_bridges": 41, "oxygens_on_one_Si": 14, "O_O_bonds": 0}, "structure_from_the_learned_potentials": {"cell_angstrom": [10.5, 10.5, 29.0], "elements": "O O O O Si Si O Si Si Si Si O O Si O O O O Si O O O Si O O O Si Si O Si Si Si Si O O O O Si O O O Si O Si O O O O Si O O O O O O Si Si O Si O O O O O Si O O O O Si O O Hf O O O O O O O O O O O O O O Hf O Hf O Hf O O Hf O O O O O Hf Hf O Hf O O O O O Hf O Hf Hf Hf O Hf O Hf O Hf O O O O O O Hf Hf Hf O Hf O O O Hf Hf Hf O O O O Hf Hf O Na O O O Na O O O O O O Ti Ti Ti O Na Na Ti", "tags": "111001101011111101001001001001000101011101111011100000110100111010100101112111121122211222112212121121212222222112221212121211122212112121121112111111111111111111", "positions_angstrom": [[1.902, 3.287, 10.953], [0.272, 6.925, 13.789], [0.447, 4.302, 13.703], [1.158, 9.436, 7.564], [10.282, 9.322, 8.37], [7.707, 6.301, 12.33], [0.196, 9.911, 12.335], [3.871, 9.848, 6.878], [2.53, 2.025, 11.706], [7.702, 5.45, 6.83], [3.759, 0.218, 9.804], [4.42, 7.118, 11.297], [1.137, 5.679, 11.468], [7.574, 9.204, 13.008], [4.592, 9.818, 10.816], [9.732, 2.065, 15.536], [6.388, 6.367, 6.63], [8.193, 3.236, 13.266], [8.786, 3.986, 9.223], [4.925, 8.612, 6.708], [10.3, 4.378, 9.604], [4.45, 1.598, 9.2], [5.206, 7.167, 7.391], [9.133, 1.358, 11.409], [5.641, 7.363, 8.956], [8.546, 9.056, 5.79], [4.203, 7.38, 15.59], [4.771, 2.083, 7.686], [7.656, 3.997, 6.095], [1.279, 4.613, 10.26], [1.164, 9.407, 5.952], [3.706, 4.853, 8.286], [9.131, 0.048, 6.193], [4.816, 5.034, 9.544], [3.899, 6.18, 7.351], [7.955, 3.457, 10.549], [9.299, 10.493, 7.823], [7.968, 2.441, 11.847], [5.715, 3.251, 14.212], [7.913, 7.635, 13.254], [9.624, 7.906, 7.91], [9.587, 10.289, 11.269], [5.51, 6.77, 16.33], [7.096, 4.15, 14.111], [2.74, 9.486, 12.976], [0.422, 7.996, 5.544], [2.477, 0.816, 10.602], [6.926, 6.494, 10.902], [5.416, 6.396, 10.26], [3.931, 3.467, 7.455], [6.352, 2.299, 7.554], [4.395, 0.877, 6.643], [0.125, 0.099, 5.487], [2.744, 9.601, 5.694], [6.524, 1.703, 12.186], [1.434, 10.4, 13.239], [9.46, 7.758, 6.274], [8.185, 9.48, 11.478], [7.792, 2.586, 6.901], [8.871, 6.288, 6.054], [6.677, 5.347, 13.117], [4.01, 2.309, 12.328], [9.153, 5.638, 12.127], [8.246, 1.367, 5.911], [5.292, 1.959, 13.269], [8.867, 2.793, 8.112], [1.651, 1.487, 12.96], [2.251, 5.004, 8.985], [7.91, 5.144, 8.435], [0.164, 5.699, 12.829], [3.472, 9.816, 8.466], [10.268, 9.659, 9.927], [2.023, 2.24, 17.926], [8.329, 0.868, 17.999], [1.542, 9.443, 23.51], [2.941, 6.374, 15.913], [1.933, 2.732, 15.962], [8.492, 2.454, 19.91], [5.706, 9.272, 18.991], [6.785, 5.944, 23.513], [3.239, 9.545, 19.863], [7.521, 4.785, 15.52], [1.857, 7.692, 21.694], [9.6, 9.447, 23.461], [9.596, 5.952, 23.468], [9.118, 9.548, 16.465], [3.78, 8.956, 15.989], [5.637, 0.695, 23.082], [4.387, 4.202, 21.5], [8.229, 5.948, 21.991], [5.736, 2.429, 19.72], [4.549, 7.607, 19.446], [4.387, 0.695, 21.496], [7.112, 4.197, 21.698], [6.892, 5.686, 17.309], [7.112, 0.696, 21.697], [5.719, 6.015, 19.051], [4.343, 5.955, 23.459], [8.547, 5.995, 19.951], [0.476, 5.849, 19.247], [5.641, 4.196, 23.085], [4.613, 0.652, 19.322], [7.111, 7.696, 21.7], [4.458, 4.231, 19.313], [1.86, 0.695, 21.693], [9.639, 0.696, 21.507], [9.599, 2.446, 23.462], [6.786, 9.446, 23.513], [1.857, 4.198, 21.688], [2.975, 9.444, 21.977], [4.344, 9.447, 23.45], [9.839, 0.705, 19.347], [1.865, 9.355, 18.26], [0.394, 0.694, 23.088], [9.638, 4.198, 21.508], [5.636, 7.696, 23.086], [0.473, 9.361, 19.676], [0.395, 4.195, 23.089], [6.352, 9.489, 16.037], [0.392, 7.693, 23.092], [0.421, 2.664, 19.112], [1.541, 5.941, 23.512], [8.487, 9.407, 19.683], [1.542, 2.448, 23.505], [0.426, 4.888, 16.61], [3.312, 0.536, 17.693], [7.101, 2.508, 18.294], [2.977, 5.946, 21.98], [8.227, 9.446, 21.99], [4.344, 2.447, 23.45], [9.676, 4.3, 19.429], [6.786, 2.446, 23.509], [2.915, 4.215, 17.953], [3.308, 5.886, 19.915], [8.229, 2.446, 21.988], [9.695, 7.612, 19.282], [2.976, 2.448, 21.975], [5.696, 3.948, 17.6], [3.226, 2.318, 19.699], [9.639, 7.693, 21.507], [8.094, 7.44, 17.777], [1.827, 6.012, 17.656], [7.456, 9.488, 17.742], [4.386, 7.694, 21.498], [9.508, 7.317, 15.596], [8.263, 4.201, 18.004], [4.893, 0.889, 14.45], [5.799, 0.979, 17.554], [1.846, 8.015, 14.604], [3.084, 7.666, 18.139], [8.358, 10.249, 13.964], [0.759, 0.563, 17.826], [0.844, 10.2, 14.753], [4.286, 7.485, 13.967], [0.601, 7.804, 17.606], [4.909, 10.466, 16.058], [0.406, 3.529, 15.358], [4.34, 8.587, 12.454], [5.976, 9.296, 12.909], [6.59, 9.233, 9.936], [3.977, 4.129, 15.724], [9.621, 0.24, 15.26]]}, "structure_after_r2SCAN": {"cell_angstrom": [10.5, 10.5, 29.0], "elements": "O O O O Si Si O Si Si Si Si O O Si O O O O Si O O O Si O O O Si Si O Si Si Si Si O O O O Si O O O Si O Si O O O O Si O O O O O O Si Si O Si O O O O O Si O O O O Si O O Hf O O O O O O O O O O O O O O Hf O Hf O Hf O O Hf O O O O O Hf Hf O Hf O O O O O Hf O Hf Hf Hf O Hf O Hf O Hf O O O O O O Hf Hf Hf O Hf O O O Hf Hf Hf O O O O Hf Hf O Na O O O Na O O O O O O Ti Ti Ti O Na Na Ti", "tags": "111001101011111101001001001001000101011101111011100000110100111010100101112111121122211222112212121121212222222112221212121211122212112121121112111111111111111111", "positions_angstrom": [[1.852, 3.21, 10.914], [0.234, 6.923, 13.573], [0.398, 4.286, 13.607], [1.158, 9.436, 7.564], [10.282, 9.322, 8.37], [7.694, 6.185, 12.228], [0.314, 9.835, 12.306], [3.871, 9.848, 6.878], [2.537, 1.958, 11.638], [7.702, 5.45, 6.83], [3.792, 0.195, 9.79], [4.411, 7.057, 11.262], [1.165, 5.634, 11.401], [7.7, 9.034, 13.023], [4.636, 9.806, 10.804], [9.788, 1.85, 15.281], [6.388, 6.367, 6.63], [8.244, 3.092, 13.172], [8.786, 3.986, 9.223], [4.925, 8.612, 6.708], [10.304, 4.358, 9.568], [4.45, 1.598, 9.2], [5.206, 7.167, 7.391], [9.172, 1.242, 11.34], [5.641, 7.363, 8.956], [8.546, 9.056, 5.79], [4.282, 7.118, 15.513], [4.771, 2.083, 7.686], [7.656, 3.997, 6.095], [1.279, 4.556, 10.216], [1.164, 9.407, 5.952], [3.706, 4.853, 8.286], [9.131, 0.048, 6.193], [4.836, 5.005, 9.518], [3.899, 6.18, 7.351], [7.973, 3.394, 10.512], [9.299, 10.493, 7.823], [8.015, 2.324, 11.748], [5.786, 3.056, 14.067], [7.883, 7.43, 13.273], [9.624, 7.906, 7.91], [9.679, 10.187, 11.272], [5.436, 6.677, 16.619], [7.112, 4.025, 13.922], [2.848, 9.338, 12.945], [0.422, 7.996, 5.544], [2.477, 0.749, 10.552], [6.942, 6.529, 10.828], [5.425, 6.368, 10.224], [3.931, 3.467, 7.455], [6.352, 2.299, 7.554], [4.395, 0.877, 6.643], [0.125, 0.099, 5.487], [2.744, 9.601, 5.694], [6.564, 1.578, 12.002], [1.552, 10.275, 13.215], [9.46, 7.758, 6.274], [8.349, 9.289, 11.515], [7.792, 2.586, 6.901], [8.871, 6.288, 6.054], [6.643, 5.124, 12.836], [4.043, 2.303, 12.17], [9.141, 5.542, 11.987], [8.246, 1.367, 5.911], [5.326, 1.832, 13.052], [8.867, 2.793, 8.112], [1.755, 1.37, 12.931], [2.251, 5.004, 8.985], [7.91, 5.144, 8.435], [0.142, 5.644, 12.696], [3.472, 9.816, 8.466], [10.342, 9.62, 9.916], [2.082, 1.924, 17.408], [8.485, 0.501, 17.225], [1.64, 9.024, 22.891], [3.075, 6.01, 15.622], [1.996, 2.426, 15.437], [8.588, 1.988, 19.28], [5.805, 8.916, 18.534], [6.882, 5.526, 22.894], [3.271, 9.284, 19.243], [7.536, 4.831, 15.235], [1.954, 7.274, 21.074], [9.697, 9.029, 22.841], [9.694, 5.533, 22.848], [9.336, 8.978, 16.267], [3.668, 8.661, 15.864], [5.735, 0.276, 22.462], [4.484, 3.783, 20.881], [8.326, 5.53, 21.372], [5.865, 1.995, 19.191], [4.795, 7.156, 18.811], [4.484, 0.276, 20.876], [7.21, 3.778, 21.078], [7.132, 5.321, 17.231], [7.209, 0.278, 21.078], [5.9, 5.471, 18.894], [4.44, 5.536, 22.839], [8.599, 5.533, 19.215], [0.606, 5.557, 18.966], [5.738, 3.778, 22.465], [4.682, 0.273, 18.794], [7.208, 7.278, 21.08], [4.612, 3.738, 18.778], [1.958, 0.276, 21.074], [9.737, 0.278, 20.888], [9.696, 2.027, 22.842], [6.883, 9.028, 22.894], [1.955, 3.78, 21.068], [3.072, 9.026, 21.358], [4.441, 9.029, 22.831], [9.93, 0.3, 18.763], [2.004, 9.004, 17.61], [0.492, 0.276, 22.469], [9.736, 3.78, 20.889], [5.734, 7.277, 22.466], [0.561, 9.001, 19.024], [0.492, 3.777, 22.469], [6.309, 9.102, 15.576], [0.49, 7.275, 22.472], [0.571, 2.16, 18.756], [1.639, 5.523, 22.892], [8.552, 9.086, 19.13], [1.639, 2.03, 22.885], [0.501, 4.168, 16.778], [3.387, 0.3, 17.12], [7.216, 2.092, 17.733], [3.075, 5.528, 21.36], [8.324, 9.028, 21.37], [4.442, 2.029, 22.83], [9.915, 3.892, 18.757], [6.883, 2.027, 22.889], [3.114, 3.753, 17.386], [3.362, 5.405, 19.248], [8.327, 2.027, 21.368], [9.854, 7.262, 18.686], [3.074, 2.029, 21.356], [5.864, 3.589, 17.138], [3.328, 1.936, 19.162], [9.737, 7.275, 20.888], [8.149, 7.121, 17.32], [2.06, 5.592, 17.496], [7.509, 9.109, 17.239], [4.484, 7.276, 20.878], [9.335, 6.985, 15.206], [8.415, 3.717, 17.418], [4.886, 0.687, 14.129], [5.894, 0.582, 17.046], [1.921, 7.716, 14.432], [3.111, 7.301, 17.848], [8.499, 10.034, 14.007], [0.774, 0.227, 17.178], [1.001, 9.988, 14.715], [4.578, 7.355, 13.929], [0.759, 7.299, 17.088], [4.906, 10.164, 15.666], [0.427, 3.232, 15.115], [4.463, 8.51, 12.411], [6.125, 9.209, 12.752], [6.66, 9.162, 10.037], [3.91, 3.856, 15.189], [9.793, -0.045, 15.363]]}, "run_times": ["melt and quench of 2 cells with the learned potential PET-MAD, 64 runs (162 atoms): 1,758 to 5,861 s each on 4 vCPUs (AMD EPYC, Intel Xeon).", "r²SCAN relaxation, 127 runs (162 atoms): 90 to 885 s each on 16 vCPUs (AMD EPYC, Intel Xeon).", "HSE06 single point, 4 runs (162 atoms): 445 to 780 s each on 16 vCPUs (AMD EPYC, Intel Xeon)."]}